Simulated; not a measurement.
{"formula": "Sm5Ge3C", "space_group": "P6_3/mcm", "property": "electric field gradients and quadrupole couplings", "method": {"name": "r²SCAN", "program": "our DFT code", "known_error": "In our tests on 74 crystals, 83 quadrupole couplings of various elements lay typically 10% from the measured ones, and within 25% four times in five, though small ones can be far off."}, "notes": ["The gradients are for atoms at rest. Vzz is the tensor's principal value of largest size. A coupling is the size of eQVzz/h, for the isotope's tabulated quadrupole moment Q (Stone, IAEA, INDC(NDS)-0833, 2021). A site's number counts its element's sites in the structure's order.", "In our tests on five metals of lanthanides with 4f in the core, each relaxed in both codes, our DFT code's and VASP's gradients at atoms other than the lanthanide and Pt differed by up to a quarter, and small ones and their asymmetries by more.", "Any hyperfine field from the 4f moments of Sm is left out.", "The remaining notes are on the crystal's structure and ground state.", "Sm is calculated as trivalent, with its 4f electrons held in the core, so their moment and levels are left out. Its PAW file is pslibrary's, regenerated with an added f projector that was set by agreement with VASP."], "caution": "Some of these results are doubtful; see the notes after them.", "values": {"sites": {"Sm1": {"Vzz_1e21_V_per_m2": null}, "Sm2": {"Vzz_1e21_V_per_m2": null}, "Ge": {"Vzz_1e21_V_per_m2": 10.1, "asymmetry": 0.17, "Vzz_axis": "along c", "isotope": "73Ge", "quadrupole_coupling_size_MHz": 47.7, "highest_NQR_line_MHz": 7.94}, "C": {"Vzz_1e21_V_per_m2": -1.23, "asymmetry": 0.0}}}, "structure": {"cell": {"a": 8.674, "c": 6.694}, "sites": [["Sm", "4d", "1/3", "2/3", 0], ["Sm", "6g", 0.2213, 0, 0.25], ["Ge", "6g", 0.5887, 0, 0.25], ["C", "2b", 0, 0, 0]], "relaxed_in": "r²SCAN", "starting_structure": "a calculated one from the Materials Project"}, "ground_state": {"method": "r²SCAN", "program": "our DFT code", "energy_above_hull_meV_per_atom": 63, "magnetic_order_without_4f_moments": "none"}, "notes_on_the_results": {"notes": ["In 10²¹ V/m², Vzz comes out as +0.14 (asymmetry 0.00) at Sm1 and −12.1 (asymmetry 0.13) at Sm2. That isn't given as a value, since the 4f electrons are frozen as a round shell, which leaves out their own gradient.", "By Löwdin's projections, Ge's p orbital along the axis of Vzz holds 0.99 electrons, and the two across it 1.13 each on average. These counts move charge from anions to cations, so they compare only between sites with like neighbours, and to about 0.03 electron. In our tests an imbalance of under 0.2 electron followed the gradient poorly.", "At C, a coarser mesh of k-points may change the gradient by up to a quarter, or by 0.04 × 10²¹ V/m² where it is small."]}, "run_times": {"this_property": ["Our DFT code, r²SCAN single point with electric field gradients, 2 runs (18 atoms): 18 s (640 k-points) and 19 s (288 k-points) on 16 vCPUs (AMD EPYC).", "Our DFT code, r²SCAN single point (18 atoms, 288 k-points): 18 s on 16 vCPUs (AMD EPYC).", "Together these used 15 vCPU-minutes."]}}